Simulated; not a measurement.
{"property": "hyperfine couplings of a paramagnetic defect, as ESR and ENDOR would see them", "host": "wurtzite GaN", "formula": "GaN", "defect": "Li on a site of Ga next to an interstitial H", "symbol": "Li_Ga–H_i", "charge": 1, "spin_S": "1", "method": "Every coupling is calculated by DFT, and not measured, in the plane-wave PAW program VASP 6.6.1 (a patched build), with the tensors as in Szász, Hornos, Marsman and Gali (Phys. Rev. B 88, 075202). Each is under its method's name: the screened hybrid HSE06; DD-PBE0, an unscreened hybrid with a share of 1/ε∞ = 0.184 of exact exchange (with ε∞ from r²SCAN in our DFT code); the meta-GGA r²SCAN; or the GGA PBEsol. With less exact exchange a trapped carrier tends to spread further. The cell has 156 sites, on r²SCAN's lattice from our DFT code, with the Γ point alone, a cutoff of 435 eV and the PAW files Ga_d_GW, H, Li_sv_GW and N. The starting structure and the spin came from an earlier search over sites, shapes and spins, in r²SCAN and HSE06 in our DFT code. HSE06 relaxed it at that spin, aiming at forces under 0.05 eV/Å. Each method was then made self-consistent at that one structure and spin, from HSE06's orbitals. To show the one k-point's error, which is probably smaller in the hybrids, PBEsol was also run on a 2×2×2 Monkhorst–Pack mesh. The contact term includes VASP's perturbative term for the core's polarisation at N, which VASP finds with a GGA's potential in every method. It leaves out the frozen core's polarisation at Ga. No zero-field splitting is given, since this method can't give one for spins on heavier atoms or on separate anions. The calculation is scalar-relativistic, with no spin–orbit coupling, and so has no g shift and no orbital term. It has no vibrations either. Nuclear spins, moments and abundances are from EasySpin's table, after Stone (IAEA INDC(NDS)-0658 and 0650).", "lab_check": "For nuclei other than transition-metal guests' own, the method passed its check against 73 measured couplings of 45 centres: HSE06's median error in a coupling's size was 7%, with 65 within 30%. DD-PBE0's was 7%, r²SCAN's 10% and PBEsol's 19%. HSE06's median error in 16 measured quadrupole couplings' sizes was 8%, and 58 of 71 centres had the point group of their source's model. Signs weren't checked, and many of the measured values were read from abstracts or from others' tables. Another 8 measured centres have no finished calculation.", "known_error": "In tests in HSE06 on a few centres, the largest coupling of the atom with the most spin changed by up to 7% in a cell twice as large (5 centres, in SiC, AlN, Si₃N₄ and HfO₂), by up to 3% with a higher cutoff and finer grids (9 centres), and by under 1% when relaxed further (10). In the first two of those tests, weaker couplings changed by up to 11% and 6%. All of those were at the Γ point. For five more centres in smaller cells of InGaZnO₄, In₂O₃ and ZnO, three of them at a mean-value point, the higher cutoff and finer grids changed none by over 4%. In narrower gaps the spin reaches further, and the errors are larger: for Se⁺ in Si, in PBEsol, 512 sites on a mesh changed the nearest Si's coupling by about 20%, and a weaker one by over a factor of two. Each PAW file was tested on a few small radicals or free ions, against all-electron X2C in PySCF in the same functional, with the coupling's operator by our own code. Each isotope below has VASP's error in a for the worst test with s-like spin, and for the worst with pure p or d spin, whose a comes from polarisation alone, where there was such a test. Those errors are percentages of the all-electron HSE06 value, and a positive one lies on the side away from zero. With p or d spin, much of r²SCAN's and PBEsol's difference from HSE06 in a is this error in the core's treatment, so b and the atoms' spins compare the functionals more fairly. The field gradients weren't tested in that way. Quadrupole couplings of B, Zn, Ga, Ge and In may be somewhat off. Searching 61 defects again, with three times the random moves, found a lower state at 7 of their 183 stable charges (4%).", "definitions": "Couplings are for H = S·A·I, with the state's whole spin S, and include the sign of the isotope's magnetic moment. The isotropic part a is the contact term. The axial part b is half of the dipolar principal value of largest size, so an axial tensor has a + 2b along its axis and a − b across it. At g = 2, 28.0 MHz splits a line by 1 mT. Vzz is the electric field gradient's principal value of largest size, and η is |Vxx − Vyy|/|Vzz|. In the methods other than HSE06, b and Vzz are from the principal values whose axes lie nearest to HSE06's. An atom's spin is the net spin, in electrons, of all the space that is nearer to it than to any other atom, so a vacancy's is shared among its neighbours. The parts by angular momentum are those within its PAW sphere, which misses much of a diffuse orbital and can take in some of a neighbour's. Places are in Å from the defect's middle. They and the axes are in the Cartesian frame of the primitive cell below. A small v is a vacancy.", "notes": ["The quadrupole coupling of Li may be somewhat too large. "], "structure_in_HSE06": {"in_words": "One H lies between the sites, with 1 N at 1.02 Å. One Li lies 0.93 Å from a 4-fold site of Ga, with 4 N at 1.91 to 2.25 Å, 1 H at 2.01 Å and 3 Ga at 2.55 to 2.59 Å. Those two atoms are 2.01 Å apart.", "atoms_as_element_x_y_z_spin": ["H 0.00 0.08 1.00 0.01", "Li 0.00 -0.08 -1.00 0.07", "N 0.00 -0.05 2.01 0.01", "N 0.00 1.80 -0.74 0.06", "N 1.78 -1.09 -0.80 0.74", "N -1.78 -1.09 -0.80 0.74", "N 0.00 -0.05 -3.25 0.02", "Ga 0.00 1.84 2.56 0.00", "Ga -1.63 -0.99 2.54 0.00", "Ga 1.63 -0.99 2.54 0.00", "Ga 0.00 1.86 -2.66 0.00", "Ga 1.64 -1.00 -2.79 0.00", "Ga -1.64 -0.99 -2.79 0.00"]}, "spin_on_all_atoms_by_element": {"HSE06": {"Ga": -0.04, "H": 0.01, "Li": 0.07, "N": 1.96}, "DD-PBE0": {"Ga": -0.04, "H": 0.01, "Li": 0.07, "N": 1.97}, "r²SCAN": {"Ga": -0.06, "H": 0.0, "Li": 0.05, "N": 2.0}, "PBEsol": {"Ga": 0.01, "H": 0.0, "Li": 0.04, "N": 1.95}, "PBEsol on the mesh": {"Ga": 0.01, "H": 0.0, "Li": 0.04, "N": 1.94}}, "isotopes": {"⁷Li": {"I": "3/2", "γ/2π_MHz/T": 16.548, "Q_barn": -0.04, "natural_abundance_percent": 92.41, "tests_on_radicals": {"with s-like spin": {"all_electron_a_in_HSE06_MHz": 385, "VASP's_error_percent": {"HSE06": -5, "r²SCAN": -7, "PBEsol": -4}}}}, "¹H": {"I": "1/2", "γ/2π_MHz/T": 42.577, "natural_abundance_percent": 99.9885, "tests_on_radicals": {"with s-like spin": {"all_electron_a_in_HSE06_MHz": 1440, "VASP's_error_percent": {"HSE06": 0, "r²SCAN": 1, "PBEsol": 0}}}}, "⁶⁹Ga": {"I": "3/2", "γ/2π_MHz/T": 10.248, "Q_barn": 0.171, "natural_abundance_percent": 60.108, "tests_on_radicals": {"with s-like spin": {"all_electron_a_in_HSE06_MHz": 1783, "VASP's_error_percent": {"HSE06": -1, "r²SCAN": -3, "PBEsol": 0}}, "with pure p spin": {"all_electron_a_in_HSE06_MHz": -310, "VASP's_error_percent": {"HSE06": 22, "r²SCAN": 31, "PBEsol": 5}}, "VASP's_error_in_b_in_HSE06_percent": -2}}, "¹⁴N": {"I": "1", "γ/2π_MHz/T": 3.078, "Q_barn": 0.02044, "natural_abundance_percent": 99.632, "tests_on_radicals": {"with s-like spin": {"all_electron_a_in_HSE06_MHz": 127, "VASP's_error_percent": {"HSE06": 2, "r²SCAN": 13, "PBEsol": 5}}, "with pure p spin": {"all_electron_a_in_HSE06_MHz": 26.2, "VASP's_error_percent": {"HSE06": 6, "r²SCAN": 67, "PBEsol": 22}}, "VASP's_error_in_b_in_HSE06_percent": 3}}}, "about_the_shells": "No symmetry was imposed on the runs. The approximate point group has those of the crystal's operations that keep the nearby atoms within 0.07 Å (0.2 Å in a flexible network, if its bonds match), and the main spins and their couplings within 15%, in HSE06 or on a mesh if one was run. Spins and tensors are averaged over it, since the supercell and its k-point often have less symmetry than the defect. Where they split like nuclei by more than that, the group found is too low. A shell is the nuclei of one element that lie about as far from the defect's middle and whose principal values match within about 5% of the largest, by symmetry or by chance. Its values are their mean, and its place, neighbours and axis are those of one of them. Only the defect's own atoms, those with the most spin and the most strongly coupled are given, and none that lies nearly as close to the defect's image in the next cell. The values are for one frozen structure, whose spin can be gathered on fewer atoms than ESR finds. A real centre that hops or tunnels between like distortions shows their average, and one on another of the host's sites may differ.", "approximate_point_group": "Cs", "shells": [{"nucleus": "⁷Li", "count": 1, "role": "the defect's own", "place_Å": "0.00 -0.08 -1.00", "from_the_nearest_atom_with_the_most_spin_Å": 2.05, "neighbours": "4 N at 1.91 to 2.25 Å, 1 H at 2.01 Å and 3 Ga at 2.55 to 2.59 Å", "spin_on_each_atom": {"HSE06": 0.074, "DD-PBE0": 0.066, "r²SCAN": 0.052, "PBEsol": 0.039, "PBEsol on the mesh": 0.045}, "spin_in_its_sphere_in_HSE06": {"s": 0.002, "p": 0.01}, "isotropic_a_MHz": {"HSE06": 8.87, "DD-PBE0": 4.35, "PBEsol": -3.6, "PBEsol on the mesh": -3.42}, "axial_b_MHz": {"HSE06": 2.26, "DD-PBE0": 2.06, "r²SCAN": 1.73, "PBEsol": 1.2, "PBEsol on the mesh": 1.29}, "principal_values_in_HSE06_MHz": [13.4, 8.56, 4.65], "quadrupole_coupling_eQVzz/h_MHz": {"HSE06": 0.27, "DD-PBE0": 0.24, "r²SCAN": 0.22, "PBEsol": 0.19, "PBEsol on the mesh": 0.19}, "η_in_HSE06": 0.65}, {"nucleus": "¹H", "count": 1, "role": "the defect's own", "place_Å": "0.00 0.08 1.00", "from_the_nearest_atom_with_the_most_spin_Å": 2.79, "neighbours": "1 N at 1.02 Å", "spin_on_each_atom": {"HSE06": 0.006, "DD-PBE0": 0.005, "r²SCAN": 0.002, "PBEsol": 0.002, "PBEsol on the mesh": 0.004}, "isotropic_a_MHz": {"HSE06": 0.69, "DD-PBE0": 0.59, "r²SCAN": 0.32, "PBEsol": -0.34, "PBEsol on the mesh": -0.06}, "axial_b_MHz": {"HSE06": 1.59, "DD-PBE0": 1.4, "r²SCAN": 1.15, "PBEsol": 0.92, "PBEsol on the mesh": 0.95}, "principal_values_in_HSE06_MHz": [3.86, -2.28, 0.49]}, {"nucleus": "⁶⁹Ga", "count": 2, "place_Å": "1.59 -2.88 -0.05", "from_the_nearest_atom_with_the_most_spin_Å": 1.95, "neighbours": "4 N at 1.93 to 1.95 Å", "spin_on_each_atom": {"HSE06": -0.006, "DD-PBE0": -0.005, "r²SCAN": -0.006, "PBEsol": 0.0, "PBEsol on the mesh": 0.0}, "spin_in_its_sphere_in_HSE06": {"s": -0.006, "p": -0.01, "d": 0.01}, "isotropic_a_MHz": {"HSE06": -56.7, "DD-PBE0": -54.7, "r²SCAN": -55.0, "PBEsol": -36.0, "PBEsol on the mesh": -36.7}, "axial_b_MHz": {"HSE06": 1.08, "DD-PBE0": 1.29, "r²SCAN": 1.21, "PBEsol": 1.14, "PBEsol on the mesh": 1.27}, "principal_values_in_HSE06_MHz": [-58.1, -57.6, -54.6], "axis_of_b_in_HSE06": "-0.42 0.89 -0.14", "quadrupole_coupling_eQVzz/h_MHz": {"HSE06": 14.6, "DD-PBE0": 13.6, "r²SCAN": 11.3, "PBEsol": 8.79, "PBEsol on the mesh": 9.41}, "η_in_HSE06": 0.09}, {"nucleus": "⁶⁹Ga", "count": 2, "place_Å": "1.64 -1.00 -2.79", "from_the_nearest_atom_with_the_most_spin_Å": 1.99, "neighbours": "4 N at 1.91 to 1.99 Å and 1 Li at 2.59 Å", "spin_on_each_atom": {"HSE06": -0.002, "DD-PBE0": -0.002, "r²SCAN": -0.004, "PBEsol": 0.001, "PBEsol on the mesh": 0.001}, "spin_in_its_sphere_in_HSE06": {"s": -0.005, "p": -0.006, "d": 0.01}, "isotropic_a_MHz": {"HSE06": -50.4, "DD-PBE0": -48.9, "r²SCAN": -49.9, "PBEsol": -31.0, "PBEsol on the mesh": -33.4}, "axial_b_MHz": {"HSE06": 1.68, "DD-PBE0": 1.47, "r²SCAN": 0.77, "PBEsol": 0.5, "PBEsol on the mesh": 0.69}, "principal_values_in_HSE06_MHz": [-52.3, -51.9, -47.1], "axis_of_b_in_HSE06": "0.34 -0.13 0.93", "quadrupole_coupling_eQVzz/h_MHz": {"HSE06": 25.0, "DD-PBE0": 23.1, "r²SCAN": 19.1, "PBEsol": 14.0, "PBEsol on the mesh": 15.5}, "η_in_HSE06": 0.43}, {"nucleus": "⁶⁹Ga", "count": 2, "place_Å": "3.23 -0.02 -0.06", "from_the_nearest_atom_with_the_most_spin_Å": 1.95, "neighbours": "4 N at 1.93 to 1.95 Å", "spin_on_each_atom": {"HSE06": -0.008, "DD-PBE0": -0.007, "r²SCAN": -0.007, "PBEsol": 0.0, "PBEsol on the mesh": -0.001}, "spin_in_its_sphere_in_HSE06": {"s": -0.006, "p": -0.012, "d": 0.009}, "isotropic_a_MHz": {"HSE06": -50.8, "DD-PBE0": -48.7, "r²SCAN": -49.7, "PBEsol": -33.7, "PBEsol on the mesh": -35.2}, "axial_b_MHz": {"HSE06": 0.71, "DD-PBE0": 0.88, "r²SCAN": 0.96, "PBEsol": 0.97, "PBEsol on the mesh": 1.07}, "principal_values_in_HSE06_MHz": [-51.9, -51.1, -49.4], "axis_of_b_in_HSE06": "0.96 -0.25 -0.12", "quadrupole_coupling_eQVzz/h_MHz": {"HSE06": 14.1, "DD-PBE0": 13.0, "r²SCAN": 10.6, "PBEsol": 8.39, "PBEsol on the mesh": 9.06}, "η_in_HSE06": 0.38}, {"nucleus": "¹⁴N", "count": 2, "role": "the one with the most spin in HSE06", "place_Å": "1.78 -1.09 -0.80", "neighbours": "3 Ga at 1.95 to 1.99 Å and 1 Li at 2.05 Å", "spin_on_each_atom": {"HSE06": 0.74, "DD-PBE0": 0.683, "r²SCAN": 0.578, "PBEsol": 0.404, "PBEsol on the mesh": 0.448}, "spin_in_its_sphere_in_HSE06": {"s": 0.018, "p": 0.495}, "isotropic_a_MHz": {"HSE06": 11.9, "DD-PBE0": 10.3, "r²SCAN": 18.4, "PBEsol": 5.37, "PBEsol on the mesh": 5.89}, "core's_part_of_a_in_HSE06_MHz": -17.6, "axial_b_MHz": {"HSE06": 17.3, "DD-PBE0": 16.0, "r²SCAN": 13.5, "PBEsol": 8.54, "PBEsol on the mesh": 9.78}, "principal_values_in_HSE06_MHz": [46.5, -5.55, -5.22], "axis_of_b_in_HSE06": "0.77 -0.51 -0.39", "quadrupole_coupling_eQVzz/h_MHz": {"HSE06": 4.31, "DD-PBE0": 3.78, "r²SCAN": 2.65, "PBEsol": 0.84, "PBEsol on the mesh": 1.32}, "η_in_HSE06": 0.05}, {"nucleus": "⁶⁹Ga", "count": 2, "place_Å": "1.56 2.68 -0.08", "from_the_nearest_atom_with_the_most_spin_Å": 3.84, "neighbours": "4 N at 1.91 to 1.96 Å", "spin_on_each_atom": {"HSE06": 0.0, "DD-PBE0": 0.0, "r²SCAN": 0.0, "PBEsol": 0.001, "PBEsol on the mesh": 0.002}, "spin_in_its_sphere_in_HSE06": {"s": -0.001, "d": 0.001}, "isotropic_a_MHz": {"HSE06": -6.85, "DD-PBE0": -9.9, "r²SCAN": -16.1, "PBEsol": -14.2, "PBEsol on the mesh": -12.9}, "axial_b_MHz": {"HSE06": 0.59, "DD-PBE0": 0.74, "r²SCAN": 0.87, "PBEsol": 1.03, "PBEsol on the mesh": 0.99}, "principal_values_in_HSE06_MHz": [-7.6, -7.28, -5.66], "axis_of_b_in_HSE06": "0.70 0.58 0.41", "quadrupole_coupling_eQVzz/h_MHz": {"HSE06": -13.7, "DD-PBE0": -13.3, "r²SCAN": -13.0, "PBEsol": -13.0, "PBEsol on the mesh": -12.7}, "η_in_HSE06": 0.17}, {"nucleus": "¹⁴N", "count": 2, "place_Å": "-3.19 -3.74 -0.72", "from_the_nearest_atom_with_the_most_spin_Å": 3.0, "neighbours": "4 Ga at 1.94 to 1.96 Å", "spin_on_each_atom": {"HSE06": 0.06, "DD-PBE0": 0.065, "r²SCAN": 0.068, "PBEsol": 0.062, "PBEsol on the mesh": 0.062}, "spin_in_its_sphere_in_HSE06": {"s": 0.002, "p": 0.045}, "isotropic_a_MHz": {"HSE06": 1.75, "DD-PBE0": 1.48, "r²SCAN": 2.3, "PBEsol": 1.05, "PBEsol on the mesh": 1.11}, "core's_part_of_a_in_HSE06_MHz": -1.66, "axial_b_MHz": {"HSE06": 1.69, "DD-PBE0": 1.82, "r²SCAN": 1.84, "PBEsol": 1.49, "PBEsol on the mesh": 1.51}, "principal_values_in_HSE06_MHz": [5.12, 0.07, 0.05], "axis_of_b_in_HSE06": "0.60 0.79 0.10", "quadrupole_coupling_eQVzz/h_MHz": {"HSE06": 0.4, "DD-PBE0": 0.43, "r²SCAN": 0.37, "PBEsol": 0.22, "PBEsol on the mesh": 0.26}, "η_in_HSE06": 0.19}], "agreement_between_methods": {"about": "Each is against HSE06. The overlap is 1 − Σ|s − s′|/Σ(|s| + |s′|) over all atoms, and is 1 where their spins are the same. The counts and the mean are over the shells above that have a principal value of 5 MHz or more in HSE06, and the mean is of the changes' sizes, in the principal value whose axis lies nearest to that of HSE06's largest.", "DD-PBE0": {"overlap_of_the_atoms'_spins": 0.94, "shells_with_the_same_sign_of_a": "7 of 7", "same_strongest_shell": true, "mean_change_in_the_largest_principal_value_percent": 14}, "r²SCAN": {"overlap_of_the_atoms'_spins": 0.83, "shells_with_the_same_sign_of_a": "6 of 6", "same_strongest_shell": true, "mean_change_in_the_largest_principal_value_percent": 26}, "PBEsol": {"overlap_of_the_atoms'_spins": 0.65, "shells_with_the_same_sign_of_a": "6 of 7", "same_strongest_shell": true, "mean_change_in_the_largest_principal_value_percent": 57}}, "host_crystal": {"space_group": "P6_3mc", "primitive_cell_Å": ["3.1839 0.0000 0.0000", "-1.5920 2.7574 0.0000", "0.0000 0.0000 5.1846"], "supercell_matrix": [[3, -1, 1], [-2, -3, 2], [1, -2, -2]], "nearest_image_Å": 12.6}, "run_times": ["a rough start in PBEsol or PBEsol+U, an HSE06 relaxation, and the couplings in HSE06 and then in the three other methods, and in PBEsol on a mesh, in VASP (157 atoms): 8,985 s on 32 vCPUs (Intel Xeon)."]}